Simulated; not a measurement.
{"formula": "TiW3N4", "space_group": "Pm-3m", "property": "barrier to an atom's migration", "of": {"atom": "N", "mechanism": "interstitial", "path": "the easiest"}, "method": {"name": "a search for hops in the learned potential PET-MAD, which gave no path to be calculated in r²SCAN", "program": "UPET 0.3.1 and ASE 3.30", "known_error": "For self-interstitials in our tests, plain r²SCAN was within 0.06 eV of the measured barrier in four pure metals, and 0.8 eV above it in platinum."}, "notes": ["Within one search, any second potential only recalculates the energies, with no atom moved, and its figures aren't given here.", "The values leave out spin–orbit coupling."], "structure": {"cell": {"a": 4.305}, "sites": [["Ti", "1a", 0, 0, 0], ["W", "3c", 0, 0.5, 0.5], ["N", "1b", 0.5, 0.5, 0.5], ["N", "3d", 0.5, 0, 0]], "relaxed_in": "r²SCAN", "starting_structure": "an ordered model of a disordered alloy, made by putting other elements into a structure from the Materials Project or the Crystallography Open Database and relaxing it with the learned potential PET-OMat"}, "values": {"barrier_eV": null}, "ground_state": {"method": "r²SCAN", "program": "dft", "energy_above_hull_meV_per_atom": 534, "magnetic_order": "none"}, "notes_on_the_results": {"notes": ["No barrier is given, since the perfect crystal is unstable in the learned potential PET-MAD: relaxed from small random shifts, its atoms end up to 0.4 Å from their sites, and its energy falls by 224 meV per atom, which is too far for the search to follow hops between those sites. That rests on structures that the potential relaxed and DFT didn't."]}, "run_times": {"this_property": ["The learned potential PET-MAD, relaxations and nudged elastic bands for an interstitial's hops, unfinished (65 atoms): 32 s on 16 vCPUs (Intel Xeon)."]}}